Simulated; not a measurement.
{"title": "Diffusion of Ga through CuAl₂, by Al vacancies", "series": ["Ga in intermetallic compounds, on a host atom's site", "Guests in CuAl₂, on the Al site"], "method": "Plane-wave PAW DFT in our DFT code, in a neutral periodic cell of the ideal crystal, of fixed size, at 0 K, with no zero-point energy or spin–orbit coupling. The learned potential PET-MAD-S 1.6 proposed starting structures, and gives none of the values. r²SCAN relaxed them with quicker settings: a 2×2×2 k-mesh, a smearing of 0.2 eV, coarser grids, larger cores for a host's late metals, and plane waves that fade out around 390 eV. r²SCAN's energies are single points at those structures, on a 6×6×5 mesh (interpolated from a coarser one) with that cutoff at 450 eV and a search for lower electronic and magnetic states, and are extrapolated from a smearing of 0.1 eV to none. PBEsol, RPBE and optB86b-vdW gave single points on the coarse mesh, with spin only where r²SCAN has moments and with those structures stretched to each one's own lattice, and take r²SCAN's correction for the mesh.", "search": "The potential found 21 forms and tried 72 paths between them. r²SCAN then made 15 relaxations, screened the saddles that could matter by single points, and made 21 climbing-image elastic bands, from bent starts. No saddle's vibrations were calculated. The search allows one vacancy, within 5.6 Å of the guest, and at most one host atom on a wrong site, so it leaves out clusters of vacancies. This is diffusion through the perfect lattice, while in a real film grain boundaries are often much faster.", "definitions": "The migration barrier is the highest saddle of the lowest path found on which the guest can travel without end, over the defect's lowest form. The pair has to travel as a whole, so the vacancy must also get round the guest, or leave it and come back. A binding energy is positive where the two attract. The activation energies are the highest saddle over the lone guest on its site, with and without the cost of making the vacancy, and hold at low temperature while few guests are paired. But where a vacancy costs less than the binding energy, most guests on these sites are paired in equilibrium, so the one with equilibrium vacancies counts from the pair, and equals the migration barrier. Clusters aren't allowed for. A guest that prefers another sort of site has to pay that difference too. A removed host atom goes to a reservoir at either of two limits. Each is where the host meets that pure element (face-centred cubic Cu; face-centred cubic Al) or, if that comes first, where the other element's vacancies cost nothing. Each method has its own limits, which are named as in r²SCAN. These are outer bounds, which ignore antisites, the host's other compounds and any that the guest would form. A relaxation volume is by how much the defect would swell the crystal at a fixed shape (which the bulk modulus also assumes), and directions are on the conventional cell's three axes.", "known_errors": "Against measurements, the main method's activation energies with equilibrium vacancies, taken at a pure element's chemical potential or midway between the two and not at these records' narrower limits, were 51% off on average (2.25 eV, and at worst 101% too high, for Mo in MoSi₂) for 10 cases in TiC, ZrC, NbC, NiAl, MoSi₂, TiSi₂, CoSi₂ and TiN, and 9 were too high. That misses our mark for the values. The other functionals erred alike. The cell's size and the search's limits explain a part. The rest, which wasn't tested, is probably that real samples are off stoichiometry, and diffuse by clusters of defects or along boundaries. So diffusion in a real film may be many decades faster. The barrier wasn't checked apart from the other terms. In tests, a final mesh 1.6 times as dense moved 9 barriers by 0.01 eV on average (0.4% of their size, and 0.03 eV at most), and 21 vacancies' formation energies by 0.03 eV on average (1.4% of their size, and 0.13 eV at most). Cells of twice the size moved 14 barriers by 0.09 eV on average (3.0% of their size, and 0.39 eV at most), and 12 vacancies' formation energies by 0.07 eV on average (2.3% of their size, and 0.29 eV at most). VASP in our DFT code's place moved 7 barriers by 0.01 eV on average (0.3% of their size, and 0.02 eV at most), and 4 vacancies' formation energies by 0.01 eV on average (0.3% of their size, and 0.02 eV at most). The search can miss a lower path or form. Of 53 routes that a test searched again, twice as hard and with other potentials, 4 ended with a saddle or a resting form over 0.1 eV lower, and 2 with one that much higher, by up to 23% of the barrier. Binding energies are less sure in proportion. The denser mesh moved 7 of them by 0.03 eV on average (9% of their size, and 0.06 eV at most), and the larger cells moved 10 by 0.04 eV (10%, and 0.14 eV at most).", "doubts": ["Some of these results are doubtful; see the notes after them."], "host": {"name": "CuAl₂", "structure": "the θ phase", "space_group": "I4/mcm (140)", "r²SCAN lattice constants, Å": [6.001, 6.001, 4.801], "r²SCAN bulk modulus, GPa": 114, "supercell": "96 sites, at least 12 Å from their images", "formation energy, eV per atom": {"r²SCAN": -0.16, "PBEsol": -0.17, "RPBE": -0.15, "optB86b-vdW": -0.16}, "r²SCAN mean Bader charges, e": {"Cu": -2.1, "Al": 1.06}, "r²SCAN chemical potentials, in eV from the pure elements'": {"Cu-rich": {"Cu": 0.0, "Al": -0.24}, "Al-rich": {"Cu": -0.48, "Al": 0.0}}}, "values": {"migration barrier, eV": {"r²SCAN": 0.65, "PBEsol": 0.64, "RPBE": 0.6, "optB86b-vdW": 0.57}, "vacancy's formation energy, eV": {"against pure Al": {"r²SCAN": 1.33, "PBEsol": 1.5, "RPBE": 1.3, "optB86b-vdW": 1.4}, "Cu-rich": {"r²SCAN": 1.09, "PBEsol": 1.24, "RPBE": 1.07, "optB86b-vdW": 1.16}, "Al-rich": {"r²SCAN": 1.33, "PBEsol": 1.5, "RPBE": 1.3, "optB86b-vdW": 1.4}}, "activation energy with equilibrium vacancies, eV": {"Cu-rich": {"r²SCAN": 1.66, "PBEsol": 1.8, "RPBE": 1.59, "optB86b-vdW": 1.66}, "Al-rich": {"r²SCAN": 1.9, "PBEsol": 2.06, "RPBE": 1.82, "optB86b-vdW": 1.9}}, "binding energy of the lowest pair, eV": {"r²SCAN": 0.08, "PBEsol": 0.07, "RPBE": 0.09, "optB86b-vdW": 0.07}, "activation energy at a fixed concentration of vacancies, eV": {"r²SCAN": 0.57, "PBEsol": 0.56, "RPBE": 0.52, "optB86b-vdW": 0.5}, "r²SCAN binding energy of a pair 4.88 Å apart, partly with the quicker settings, eV": 0.0, "the path's highest hop that moves the guest": {"in which": "the guest moves 2.61 Å", "its top over the lowest pair, eV": {"r²SCAN": 0.4, "PBEsol": 0.45, "RPBE": 0.41, "optB86b-vdW": 0.41}}, "directions": "That barrier is for travel within the (1 1 0) plane or any equivalent. A vacancy that goes further than 5.6 Å from the guest wasn't tried, and might open more directions at that barrier.", "migration barrier in all three dimensions (an upper bound), eV": {"r²SCAN": 1.0, "PBEsol": 1.03, "RPBE": 0.94, "optB86b-vdW": 0.93}, "agreement": "r²SCAN, PBEsol, RPBE and optB86b-vdW put the migration barrier from 0.57 to 0.65 eV, a spread of 12% of r²SCAN's value."}, "rates": {"about": "Each is log₁₀ of a rate in s⁻¹, as ν exp(−E/kT) with that functional's energy. ν is 3.9 THz, the frequency in a sine-shaped well of the limiting hop's r²SCAN height, length and mass. That leaves out the entropy and the number of equivalent hops, which can add two or more decades, and an error of 0.1 eV is 0.75 decades at 400 °C.", "one pair's passages over the highest saddle": {"100 °C": {"r²SCAN": 3.8, "PBEsol": 4.0, "RPBE": 4.4, "optB86b-vdW": 4.8}, "400 °C": {"r²SCAN": 7.7, "PBEsol": 7.8, "RPBE": 8.1, "optB86b-vdW": 8.3}, "800 °C": {"r²SCAN": 9.5, "PBEsol": 9.6, "RPBE": 9.8, "optB86b-vdW": 9.9}}}, "the lowest form, in r²SCAN": {"form": "The guest is on a site of Al, 0.1 Å from its centre. Empty site: Al (3.0 Å from the guest).", "guest's nearest atoms' distances, Å": {"Cu": [2.55, 2.58, 2.58, 2.61], "Al": [2.62, 2.84, 2.91, 3.03, 3.09, 3.1, 3.13, 3.25, 3.27, 3.28]}, "guest's Bader charge, e": -0.32, "guest's Bader volume, Å³": 18.7, "guest's moment, μB": 0.0, "relaxation volume, Å³": -3.0, "atoms around the guest (x y z from it, Å)": "Cu -0.86 -2.11 1.15; Cu -0.89 -2.08 -1.24; Cu 2.11 0.94 1.14; Cu 2.10 0.92 -1.25; Al -1.84 1.86 -0.05; Al 1.16 -1.13 2.34; Al 1.15 -1.12 -2.43; Al 0.09 1.90 2.36; Al 0.06 1.87 -2.46; Al -1.85 -0.04 -2.48; Al -2.92 -1.12 0.00; Al 1.21 3.02 -0.08; Al 1.18 -3.05 -0.06; Al 3.07 -1.13 -0.05"}, "the highest saddle, in r²SCAN": {"on a hop in which": "an atom of Al moves 2.58 Å", "that atom's nearest atoms' distances, Å": {"Cu": [2.33, 2.33], "Al": [2.77, 2.78, 2.78, 2.78]}, "guest's nearest atoms' distances, Å": {"Cu": [2.55, 2.56, 2.56, 2.56], "Al": [2.89, 2.9, 3.03, 3.03, 3.1, 3.1, 3.22, 3.22, 3.25, 3.25]}, "guest's Bader charge, e": 0.04, "guest's Bader volume, Å³": 17.4, "guest's moment, μB": 0.0, "relaxation volume, Å³": 0.0, "atoms around the guest (x y z from it, Å)": "Cu -0.94 -2.06 1.18; Cu 2.06 0.94 1.18; Cu -0.94 -2.04 -1.22; Cu 2.04 0.94 -1.22; Al 1.14 -1.14 2.40; Al 1.12 -1.12 -2.43; Al -1.89 0.00 2.37; Al 0.00 1.89 2.37; Al 0.02 1.92 -2.43; Al -1.92 -0.02 -2.43; Al 3.02 -1.12 -0.01; Al 1.12 -3.02 -0.01; Al -3.03 -1.18 0.00; Al 1.18 3.03 0.00"}, "path": {"about": "Energies here are r²SCAN's with the quicker settings, over form A, which is the lowest with the final ones. These hops can be repeated without end, and each round advances the guest by 2.4 Å along [0 0 1] on average.", "forms": {"A": {"energy, eV": 0.0, "form": "The guest is on a site of Al, 0.1 Å from its centre. Empty site: Al (3.0 Å from the guest)."}, "B": {"energy, eV": 0.03, "form": "The guest is on a site of Al, 0.12 Å from its centre. Empty site: Al (2.7 Å from the guest)."}, "C": {"energy, eV": 0.08, "form": "The guest is on a site of Al, 0.0 Å from its centre. Empty site: Al (4.8 Å from the guest)."}, "D": {"energy, eV": 0.1, "form": "The guest is on a site of Al, 0.07 Å from its centre. Empty site: Al (5.5 Å from the guest)."}, "E": {"energy, eV": 0.08, "form": "The guest is on a site of Al, 0.07 Å from its centre. Empty site: Al (4.8 Å from the guest)."}, "F": {"energy, eV": 0.1, "form": "The guest is on a site of Al, 0.1 Å from its centre. Empty site: Al (2.8 Å from the guest)."}}, "hops": [{"from": "B", "to": "C", "in which": "an atom of Al moves 2.59 Å", "top, eV": 0.59}, {"from": "C", "to": "D", "in which": "an atom of Al moves 2.71 Å", "top, eV": 0.64}, {"from": "D", "to": "E", "in which": "an atom of Al moves 2.57 Å", "top, eV": 0.65}, {"from": "E", "to": "F", "in which": "an atom of Al moves 2.58 Å", "top, eV": 0.65}, {"from": "F", "to": "E", "in which": "an atom of Al moves 2.58 Å", "top, eV": 0.65}, {"from": "E", "to": "D", "in which": "an atom of Al moves 2.57 Å", "top, eV": 0.65}, {"from": "D", "to": "C", "in which": "an atom of Al moves 2.71 Å", "top, eV": 0.64}, {"from": "C", "to": "B", "in which": "an atom of Al moves 2.59 Å", "top, eV": 0.59}, {"from": "B", "to": "B", "in which": "the guest moves 2.61 Å", "top, eV": 0.4}]}, "notes_on_the_results": {"doubts": ["A host atom's hop limits the path, and atoms can take wrong sites well under its top. Cycles with two host atoms on wrong sites weren't tried, so the barrier is an upper bound."]}, "run_times": ["r²SCAN relaxation of the perfect supercell, in our DFT code (96 atoms): 31 s on 16 vCPUs (AMD EPYC).", "r²SCAN single points at the full cutoff, on the fine mesh with a search for lower electronic states, and on the coarse mesh, in our DFT code, 12 runs (95 to 96 atoms): 291 to 1,180 s each on 16 vCPUs (AMD EPYC, Intel Xeon).", "single points in PBEsol, RPBE, optB86b-vdW, in our DFT code, 4 runs (95 to 96 atoms): 53 to 929 s each on 8 vCPUs (AMD EPYC, Intel Xeon).", "relaxations of a reference crystal or molecule in each functional, in our DFT code, 8 runs (1 to 8 atoms): 5 to 183 s each on 8 vCPUs (AMD EPYC).", "a search for forms and paths with the learned potential PET-MAD-S 1.6, which only proposes structures (95 atoms): 671 s on 8 vCPUs (AMD EPYC).", "a stretch of the search for the lowest path, which is many r²SCAN relaxations and elastic bands, in our DFT code, 2 runs (95 atoms): 3 to 2,725 s each on 16 vCPUs (AMD EPYC, Intel Xeon).", "a search for single sites' forms with the learned potential PET-MAD-S 1.6, which only proposes structures, 2 runs (95 to 96 atoms): 44 to 171 s each on 4 vCPUs (Intel Xeon).", "r²SCAN relaxations of one site, in our DFT code, 2 runs (95 to 96 atoms): 40 to 47 s each on 8 vCPUs (AMD EPYC)."]}